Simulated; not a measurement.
{"title": "The resistivity that dilute Ar adds to RuAl", "method": "Plane-wave PAW DFT in our DFT code, at 570 eV with a Fermi–Dirac smearing of 0.1 eV. In a small cell of 64 sites, r²SCAN relaxed each defect from one or more shaken starts with no symmetry, and the lowest end was searched for lower electronic and magnetic states in each functional but LAK, which is run without spin, and only where r²SCAN finds no moment. A moment that gains under 0.01 eV is dropped. That form, and up to two within 0.2 eV of it, were then relaxed with their symmetry held in a large cell of 216 sites at the crystal's own lattice, which chose between them. The resistivity is that of a lone defect in the infinite metal, to all orders in the large cell's self-consistent potential (on 3×3×3 k-points), and is averaged over its equivalent sites and orientations. One at.% is one defect for each 100 of the crystal's atoms. At the Al site, a separate search in that small cell began with the guest in holes beside the empty site, or in the place of an unlike neighbour that had moved onto it. A few of its lowest new ends were further starts, and were ranked in the large cell too. One is taken if it's lower by about 0.02 eV or more. At the Al site, a lower form of another sort, with the guest well off that site or a host atom off its own, is given separately, as a pair. Its gain is from the final runs, while the energies of the next lowest ends are the relaxations', so the two can differ. PBEsol, RPBE and LAK take the same structure, scaled to their own volume of the crystal. It's the cold, dilute limit, with no phonons, clusters or Kondo effect, and with no spin–orbit coupling unless that is named.", "our tests": "In our r²SCAN tests on about ten symmetric defects in six good metals, a denser mesh or a smearing of 0.04 eV changed the resistivity by at most 2%, and a cell of half the size by at most 4% (or 5% for one very weak scatterer). On 28 impurities' places, about twice as many fresh starts of the same kinds found nothing lower by more than about 0.01 eV, but other kinds of start often did. The functionals' spread is no bound on the error. For about 270 defects that have a moment in a nonmagnetic host, a smearing of 0.03 eV in the final runs changed the values by a median 1.5%, but about one value in eight by over 10%. Where H, B, C, N, O, F, P, S, Cl or Ar stands for a host atom, it was also searched from farther off that site. That found a lower form or pair at about one site in five, as their records say. Other guests had that search only in a few roomy hosts. About 600 of the searched sites also had a wider search in VASP, which led to a still lower form or pair at about 4% of them, so some of the rest probably have one too.", "lab check": "This method passed its lab check on elemental metals. The main method differed from the measured residual resistivities of 67 solutes and vacancies, in 12 elemental metals, by 30% on average, where our limit for passing is 35%. The 6 vacancies were off by a factor of 1.6 on average (5 too high), and the 12 solutes in cobalt by a factor of 1.6 on average (11 too low). The worst was a magnetic solute, too low by a factor of 4.9 in r²SCAN, but within a quarter in three other functionals. The main method differed from 6 less certain values, among them Ru's only two, by a factor of 2.3 on average. We found no measurement for Rh, Ir or a compound.", "host": {"formula": "RuAl", "structure": "CsCl type", "space group": "Pm-3m (221)", "a, b and c in r²SCAN, Å": [2.984, 2.984, 2.984]}, "defects": [{"defect": "Ar on the Ru site", "the added resistivity in the dilute limit, in µΩ·cm per at.%, as a mean over directions": {"r²SCAN": 12.5, "PBEsol": 12.4, "RPBE": 12.7, "LAK": 12.7}, "the methods' range, as % of their mean": 2, "that resistivity from the small cell, in r²SCAN": {"relaxed": 11.0, "with the host's atoms left on their sites": 10.8}, "the relaxed defect, in r²SCAN": {"nearest atoms' distances from it, Å (and those of their sites in the perfect crystal)": ["8 Al at 2.80 (2.58)", "6 Ru at 2.98 (2.98)"], "largest move of a host atom, Å": 0.22, "swelling of the crystal at a fixed number of sites, Å³, from the stress": 12.9, "Bader charge, e": -0.27, "host atoms' median Bader charges, e": {"Ru": -2.11, "Al": 2.12}}, "search": {"starts": 2, "of which ended in this form": 2}, "doubts": ["Some of these results are doubtful; see the notes after them."], "notes_on_the_results": {"doubts": ["Its r²SCAN energy of formation is about 0.3 eV lower than in the small cell, and so may not have converged."]}}, {"defect": "Ar on the Al site", "the added resistivity in the dilute limit, in µΩ·cm per at.%, as a mean over directions": {"r²SCAN": 1.84, "PBEsol": 1.68, "RPBE": 1.7, "LAK": 2.32}, "the methods' range, as % of their mean": 34, "that resistivity from the small cell, in r²SCAN": {"relaxed": 2.39, "with the host's atoms left on their sites": 2.12}, "the relaxed defect, in r²SCAN": {"nearest atoms' distances from it, Å (and those of their sites in the perfect crystal)": ["4 Ru at 2.60 (2.58)", "4 Ru at 2.60 (2.59)", "5 Al at 3.06 (2.98)", "1 Al at 3.07 (2.99)"], "largest move of a host atom, Å": 0.08, "swelling of the crystal at a fixed number of sites, Å³, from the stress": 6.0, "Bader charge, e": -0.16, "host atoms' median Bader charges, e": {"Ru": -2.12, "Al": 2.12}}, "search": {"starts": 2, "of which ended in this form": 2}, "doubts": ["Some of these results are doubtful; see the notes after them."], "notes_on_the_results": {"doubts": ["The small cell's value is 30% higher, so the large one's may not have converged.", "In r²SCAN it's only metastable, since the same atoms are 0.69 eV lower as a pair: Ar on one of Ru's sites, near Ru on the Al site."]}}], "lower pairs": [{"defect": "Ar on one of Ru's sites, near Ru on the Al site", "the added resistivity in the dilute limit, in µΩ·cm per at.%, as a mean over directions": {"r²SCAN": 17.0, "PBEsol": 17.0, "RPBE": 17.3}, "its energy less that of Ar on the Al site, which has the same atoms, eV": {"r²SCAN": -0.69, "PBEsol": -0.21, "RPBE": -0.5}, "that resistivity from the small cell, in r²SCAN": {"relaxed": 15.7}, "the cell's moment, μB": {"r²SCAN": 1.73, "PBEsol": 0, "RPBE": 0}, "the relaxed defect, in r²SCAN": {"nearest atoms' distances from it, Å (and those of their sites in the perfect crystal)": ["1 Al at 2.62 (2.31)", "3 Al at 2.75 (2.51)", "1 Ru at 2.82 (0.27)", "3 Ru at 2.83 (2.84)", "3 Al at 2.86 (2.69)", "3 Ru at 3.16 (3.15)"], "largest move of a host atom, Å": 2.55, "distance from the site's middle, Å": 2.86, "its distance from the nearest site, which is Ru's, Å": 0.27, "host atoms that moved over 1 Å": ["Ru by 2.55 Å, to 0.03 Å from the nearest site, which is Al's"], "swelling of the crystal at a fixed number of sites, Å³, from the stress": 13.8, "Bader charge, e": -0.27, "host atoms' median Bader charges, e": {"Ru": -2.12, "Al": 2.12}}, "search": {"starts": 3, "of which ended in this form": 1, "next lowest ends, in r²SCAN": [{"eV higher, in the large cell": 0.61, "nearest atoms": {"Ru": 8, "Al": 6}, "shortest distance, Å": 2.6}]}, "doubts": ["Some of these results are doubtful; see the notes after them."], "notes_on_the_results": {"doubts": ["Its r²SCAN energy of formation is about 0.3 eV lower than in the small cell, and so may not have converged.", "In r²SCAN the pair is hardly bound, if at all, as its energy is +0.12 eV against two separate defects, Ar on the Ru site and Ru on the Al site.", "It has a moment only in r²SCAN, and r²SCAN tends to overstate metals' moments."]}}], "where it sits": {"about": "Each place's energy over the lowest one's, in eV, with any host atom that it replaces returned to the crystal. Vibrations are left out, and this doesn't say how much dissolves. Those of the lower pairs that have a displaced host atom are left out of all this, and can be the lowest near a bound. The energies depend on the host's chemical potentials, and are given at the two outer bounds, where one of its own point defects costs nothing. A compound that forms a second phase first can stop an eV or more short of either. A functional is left out if those defects lack it, or if in it they would form by themselves. A place that is lowest at both bounds is lowest at any composition, and otherwise these don't settle it.", "at the bound that is rich in Ru": {"on the Ru site": {"r²SCAN": 0.0, "PBEsol": 0.0, "RPBE": 0.0}, "on the Al site": {"r²SCAN": 0.81, "PBEsol": 0.18, "RPBE": 0.61}}, "at the bound that is rich in Al": {"on the Ru site": {"r²SCAN": 0.0, "PBEsol": 0.0, "RPBE": 0.0}, "on the Al site": {"r²SCAN": 2.71, "PBEsol": 2.46, "RPBE": 2.69}}, "halfway between those": {"on the Ru site": {"r²SCAN": 0.0, "PBEsol": 0.0, "RPBE": 0.0}, "on the Al site": {"r²SCAN": 1.76, "PBEsol": 1.32, "RPBE": 1.65}}}, "series": ["The resistivity of Ar in place of an atom in conductors for wiring", "The resistivity of foreign atoms on the Ru site of RuAl", "The resistivity of foreign atoms on the Al site of RuAl", "The resistivity of Ar paired with a vacancy or a displaced atom in conductors for wiring"], "structures, in r²SCAN": {"crystal": {"primitive vectors, Å": [[2.9836, 0.0, 0.0], [0.0, 2.9836, 0.0], [0.0, 0.0, 2.9836]], "atoms, Å": ["Ru 0 0 0", "Al 1.4918 1.4918 1.4918"], "supercell, in primitive vectors": [[3, 3, 3], [-3, 3, -3], [-3, -3, 3]]}, "Ar on the Ru site": {"place in the crystal, Å": [0.0, 0.0, 0.0], "nearest atoms, from there": ["Ar 0 0 0", "Al 1.618 -1.618 -1.618", "Al -1.618 1.618 1.618", "Al 1.618 1.618 1.618", "Al 1.618 1.618 -1.618", "Al 1.618 -1.618 1.618", "Al -1.618 -1.618 -1.618", "Al -1.618 -1.618 1.618", "Al -1.618 1.618 -1.618", "Ru 2.983 0 0", "Ru -2.983 0 0", "Ru 0 0 2.983", "Ru 0 0 -2.983", "Ru 0 2.983 0", "Ru 0 -2.983 0", "Ru 0 2.985 -2.985", "Ru 0 -2.985 2.985", "Ru 0 -2.985 -2.985", "Ru 2.985 2.985 0", "Ru 2.985 -2.985 0", "Ru 2.985 0 2.985", "Ru 2.985 0 -2.985", "Ru -2.985 0 2.985", "Ru -2.985 2.985 0", "Ru 0 2.985 2.985", "Ru -2.985 -2.985 0", "Ru -2.985 0 -2.985"]}, "Ar on the Al site": {"place in the crystal, Å": [1.492, 1.492, 1.492], "nearest atoms, from there": ["Ar 0 0.003 0", "Ru 1.5 1.5 -1.5", "Ru -1.5 1.5 -1.5", "Ru -1.5 1.5 1.5", "Ru 1.5 1.5 1.5", "Ru 1.5 -1.5 -1.5", "Ru 1.5 -1.5 1.5", "Ru -1.5 -1.5 -1.5", "Ru -1.5 -1.5 1.5", "Al 0 -3.064 0", "Al 3.065 0 0", "Al -3.065 0 0", "Al 0 0 3.065", "Al 0 0 -3.065", "Al 0 3.066 0", "Al 0 2.995 -2.994", "Al 0 -2.994 2.995", "Al 0 -2.994 -2.995", "Al 2.994 2.995 0", "Al 2.995 -2.994 0", "Al 2.995 0 2.995", "Al 2.995 0 -2.995", "Al -2.995 0 2.995", "Al -2.994 2.995 0", "Al 0 2.995 2.994", "Al -2.995 -2.994 0", "Al -2.995 0 -2.995"]}, "Ar on one of Ru's sites, near Ru on the Al site": {"place of the site that lost its atom, Å": [1.492, 1.492, 1.492], "nearest atoms, from there": ["Ru 0.019 -0.019 -0.019", "Ru -1.451 1.451 1.451", "Ru 1.495 1.502 -1.495", "Ru 1.495 -1.495 1.502", "Ru -1.502 -1.495 -1.495", "Ru -1.513 -1.491 1.513", "Ru -1.513 1.513 -1.491", "Ru 1.491 1.513 1.513", "Ar 1.649 -1.649 -1.649", "Al -3 -0.004 -0.004", "Al 0.004 -0.004 3", "Al 0.004 3 -0.004", "Al 3.06 0.111 0.111", "Al -0.111 0.111 -3.06", "Al -0.111 -3.06 0.111", "Al -2.991 0 2.991", "Al -2.991 2.991 0", "Al 0 2.991 2.991", "Al -0.015 3.002 -2.999", "Al -0.015 -2.999 3.002", "Al 2.999 3.002 0.015", "Al 2.999 0.015 3.002", "Al -3.002 -2.999 0.015", "Al -3.002 0.015 -2.999", "Al -0.143 -3.122 -3.122", "Al 3.122 -3.122 0.143", "Al 3.122 0.143 -3.122", "Ru 4.475 -1.499 -1.499", "Ru 1.499 -4.475 -1.499", "Ru 1.499 -1.499 -4.475", "Al 3.159 -3.159 -3.159"]}}, "run_times": ["r²SCAN relaxation of the perfect crystal in our DFT code (2 atoms): 7 s on 8 vCPUs (AMD EPYC).", "r²SCAN relaxations from several starts, without symmetry, in our DFT code, 3 runs (64 atoms): 373 to 542 s each on 16 vCPUs (AMD EPYC).", "r²SCAN search for lower electronic states in our DFT code, 3 runs (64 atoms): 215 to 750 s each on 16 vCPUs (AMD EPYC, Intel Xeon 6975P-C).", "PBEsol stresses of the perfect crystal, for its volume, in our DFT code (2 atoms): 9 s on 8 vCPUs (AMD EPYC).", "PBEsol search for lower electronic states in our DFT code, 3 runs (64 atoms): 110 to 188 s each on 16 vCPUs (AMD EPYC, Intel Xeon).", "RPBE stresses of the perfect crystal, for its volume, in our DFT code (2 atoms): 11 s on 8 vCPUs (AMD EPYC).", "RPBE search for lower electronic states in our DFT code, 3 runs (64 atoms): 86 to 243 s each on 16 vCPUs (AMD EPYC, Intel Xeon).", "r²SCAN relaxation in our DFT code, 3 runs (216 atoms): 102 to 1,051 s each on 16 vCPUs (Intel Xeon).", "r²SCAN residual resistivity in our DFT code, 7 runs (64 to 216 atoms): 38 to 467 s each on 16 vCPUs (AMD EPYC, Intel Xeon 6975P-C, Intel Xeon Platinum 8488C).", "PBEsol residual resistivity in our DFT code, 3 runs (216 atoms): 303 to 404 s each on 16 vCPUs (Intel Xeon, Intel Xeon 6975P-C).", "RPBE residual resistivity in our DFT code, 3 runs (216 atoms): 215 to 427 s each on 16 vCPUs (AMD EPYC, Intel Xeon).", "LAK stresses of the perfect crystal, for its volume, in our DFT code (2 atoms): 10 s on 8 vCPUs (AMD EPYC).", "LAK residual resistivity in our DFT code, 2 runs (216 atoms): 254 to 292 s each on 16 vCPUs (AMD EPYC 9R45, Intel Xeon).", "r²SCAN single point on the perfect supercell in our DFT code, 2 runs (64 to 216 atoms): 7 to 19 s each on 16 vCPUs (AMD EPYC).", "PBEsol single point on the perfect supercell in our DFT code (216 atoms): 16 s on 16 vCPUs (AMD EPYC).", "RPBE single point on the perfect supercell in our DFT code (216 atoms): 19 s on 16 vCPUs (AMD EPYC).", "r²SCAN stresses of the perfect crystal, for its volume, in our DFT code (2 atoms): 10 s on 8 vCPUs (AMD EPYC).", "r²SCAN residual resistivity in our DFT code, in which at least one calculation stopped for want of memory: 589 s on 16 vCPUs (Intel Xeon).", "r²SCAN residual resistivity in our DFT code (216 atoms): 54 s on one H100."]}